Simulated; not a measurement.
{"material": "amorphous SiO₂/largely crystalline HfO₂ with an oxide layer of 75% Th and 25% Mo", "family": "dipole layers between amorphous silica and largely crystalline hafnia", "design": {"dopant": "Mo", "codopant": "Th", "share": 75}, "added_cations_1e14_per_cm2": {"Mo": 1.81, "Th": 5.44}, "method": "Learned potentials made this structure. NEP89 quenched the two films, and PET-MAD relaxed them, and then, with every mass set to 25 u, melted the middle of the stack at 5000 K, held it at 3200 K for 4.5 ps, cooled it to 1400 K in 9 ps and then to 100 K, and relaxed it. r²SCAN at 500 eV (PAW, Γ point, dipole correction) then relaxed it for up to 12 steps, towards 0.12 eV/Å. Atoms tagged 0 stayed where the potentials put them, and those tagged 2 moved as one body. The undoped stacks' and crystalline oxides' values were calculated beforehand in the DFT code, with the same PAW files. A threshold shift is the vacuum step of a blank, which is the same stack with a layer of HfO₂, less this stack's.", "check_against_measurements": "This method missed its check: for six elements, differences between mean shifts were 0.32 V off, where 0.25 was allowed and predicting no change gives 0.44. That supports a large change's direction, and not its size. The other quantities are unchecked. No measured shift was compared for Mo. No measured shift was compared for Th.", "limits": "There is no silicon channel, gate metal or fixed charge, and the layer was put at the interface by hand. The potentials have no explicit long-range electrostatics. PET-MAD's energies favour large dipoles more than r²SCAN's do, so it probably exaggerates differences between layers. The slab's free faces can set its gap. The melt's height is fixed by an assumed volume for each oxide, which the added thickness mostly repeats.", "note": "This is one small glass. Its step scatters from glass to glass by 0.6 to 1.2 V, depending on the layer, so only the mean of many is a prediction. A state's shares are as the DFT code divides it among the atoms, and another division would give other shares.", "zero_of_the_shifts": "The blank only adds HfO₂ to HfO₂, which should shift nothing, yet its vacuum step lies 0.26 ± 0.05 V from that of the stack with no layer, for an unknown cause. So the zero of these shifts is unsure by about that much, and those from the blank were mostly more negative than the measured ones.", "threshold_shift_of_all_cells_V": {"mean": -0.302, "standard_error": 0.068, "cells": 125, "mean_from_the_stack_with_no_layer": -0.033}, "r2SCAN": {"vacuum_step_hafnia_less_silica_eV": -1.127, "slab_gap_eV": 2.346, "highest_filled_state_shares": {"O": 0.95, "Si": 0.0, "Hf": 0.04, "Th": 0.01, "Mo": 0.0}, "lowest_empty_state_shares": {"O": 0.42, "Si": 0.01, "Hf": 0.0, "Th": 0.01, "Mo": 0.56}, "threshold_shift_V": -0.553, "largest_force_left_eV_per_angstrom": 0.097, "dopants": {"Mo": {"effective_coordination_number": 3.78, "oxygen_bond_angstrom": 1.766, "share_of_its_oxygens_on_Si": 0.5, "share_of_its_oxygens_on_Hf": 0.0}, "Th": {"effective_coordination_number": 5.8, "oxygen_bond_angstrom": 2.346, "share_of_its_oxygens_on_Si": 0.29, "share_of_its_oxygens_on_Hf": 0.68}}, "Si_O_Si_bridges": 40, "oxygens_on_one_Si": 16, "O_O_bonds": 0}, "structure_from_the_learned_potentials": {"cell_angstrom": [10.5, 10.5, 30.0], "elements": "O O Si O O Si O Si Si O O O Si O O O O O O O O O O Si O O O O O Si Si O Si Si O O O O Si O O O O Si Si O Si Si Si O O Si Si O Si O O O Si O O O Si O Si O O Si O O O Si O O Hf O O O Hf O Hf O O O O O O Hf O O Hf O O O O O Hf O Hf O Hf O Hf O Hf Hf O Hf Hf Hf O Hf O O Hf O O Hf O Hf O Hf O O O O O O O O Hf Hf O Hf O O O O Hf O Hf O O O O Th Mo O Th O Mo Th O O O O O O O O O O Th O O O O Th Th O", "tags": "10111001000001111011110001100110010111100010001010000010110100100001101012122121121112211211112112221122221222212121212211221221111211122221121211111111111111111111111111", "positions_angstrom": [[6.924, 6.761, 11.155], [4.267, 9.809, 8.73], [2.206, 2.753, 10.437], [10.453, 2.188, 13.272], [1.432, 5.423, 16.126], [1.011, 0.326, 6.683], [6.202, 9.382, 6.81], [6.76, 0.015, 11.95], [4.406, 6.244, 7.151], [1.91, 1.123, 5.581], [3.037, 5.492, 7.542], [6.726, 3.792, 5.122], [10.164, 8.204, 6.57], [1.094, 6.59, 10.004], [10.405, 0.194, 11.493], [2.177, 0.171, 12.853], [9.739, 4.604, 14.591], [7.624, 4.59, 7.54], [2.162, 9.571, 10.409], [1.003, 0.533, 17.512], [2.822, 3.049, 11.898], [2.941, 1.437, 9.808], [8.337, 10.475, 7.8], [10.288, 6.881, 9.112], [7.386, 8.302, 8.849], [2.179, 3.949, 9.338], [7.656, 9.298, 11.289], [5.408, 3.419, 7.404], [9.9, 5.67, 8.106], [1.305, 9.875, 11.76], [6.904, 5.918, 12.541], [10.489, 1.35, 7.388], [3.357, 1.663, 6.108], [1.264, 6.92, 11.563], [8.288, 2.269, 6.468], [8.649, 2.43, 11.532], [0.608, 2.507, 10.629], [10.448, 7.305, 14.781], [7.762, 7.956, 10.395], [9.252, 4.658, 5.618], [2.946, 2.609, 7.389], [0.332, 9.541, 5.957], [7.043, 6.983, 13.762], [2.288, 4.052, 7.717], [7.985, 3.82, 6.15], [8.599, 2.178, 9.104], [7.54, 2.388, 10.289], [4.647, 9.438, 7.189], [2.836, 10.436, 9.226], [0.233, 6.815, 5.935], [1.908, 10.267, 7.907], [6.268, 4.406, 8.393], [8.918, 1.454, 7.707], [4.84, 5.424, 5.786], [2.0, 3.964, 16.638], [10.433, 8.205, 8.184], [2.93, 6.766, 11.684], [6.617, 3.684, 9.836], [7.622, 9.087, 7.463], [9.224, 7.253, 10.286], [4.16, 0.255, 6.336], [5.475, 5.844, 8.36], [10.191, 1.796, 11.723], [4.175, 7.852, 6.942], [10.364, 5.351, 6.573], [8.543, 8.26, 6.411], [1.026, 4.237, 6.716], [7.12, 7.078, 15.379], [4.838, 1.933, 14.473], [4.233, 2.712, 5.192], [6.595, 1.158, 10.748], [5.255, 3.833, 5.807], [0.642, 5.82, 12.576], [6.811, 0.704, 24.818], [2.023, 9.167, 20.858], [6.814, 4.204, 24.828], [1.56, 0.702, 24.818], [7.164, 8.706, 15.687], [2.855, 9.445, 24.449], [4.274, 1.679, 18.128], [7.602, 4.887, 17.354], [9.581, 2.452, 23.059], [9.234, 3.778, 17.517], [5.444, 0.573, 21.23], [8.415, 4.258, 20.283], [9.252, 7.704, 24.87], [6.859, 5.951, 22.866], [5.264, 2.57, 16.499], [0.264, 3.868, 21.208], [6.856, 9.454, 22.861], [10.083, 7.802, 19.378], [0.039, 0.932, 21.321], [5.872, 7.586, 21.16], [3.097, 0.378, 15.521], [6.86, 2.461, 22.864], [8.427, 7.502, 20.625], [10.304, 4.586, 19.208], [1.608, 5.948, 22.866], [2.858, 2.448, 24.452], [6.812, 7.705, 24.819], [10.337, 2.02, 17.244], [10.322, 2.344, 19.332], [8.107, 9.451, 24.444], [4.328, 9.447, 23.059], [0.194, 0.702, 23.344], [8.108, 2.45, 24.448], [3.204, 7.682, 21.089], [8.108, 5.951, 24.451], [2.856, 5.946, 24.454], [0.193, 7.701, 23.345], [4.001, 7.698, 24.876], [7.078, 5.959, 20.732], [4.006, 4.196, 24.878], [3.073, 3.664, 20.559], [5.442, 7.698, 23.348], [6.666, 6.137, 18.747], [4.33, 5.949, 23.065], [1.598, 2.277, 20.701], [1.559, 7.698, 24.821], [0.196, 4.202, 23.349], [9.364, 6.168, 18.456], [2.89, 5.824, 20.475], [9.252, 0.699, 24.869], [9.579, 9.452, 23.053], [8.291, 6.244, 16.034], [4.0, 0.693, 24.872], [1.61, 2.458, 22.865], [6.127, 0.66, 16.464], [3.841, 6.23, 18.821], [2.638, 0.602, 20.252], [5.16, 7.333, 17.877], [5.447, 4.201, 23.352], [7.427, 0.745, 13.267], [8.985, 2.369, 20.902], [5.691, 4.401, 21.182], [4.332, 2.451, 23.065], [1.606, 9.449, 22.862], [9.255, 4.199, 24.872], [5.441, 0.699, 23.346], [5.819, 6.448, 16.177], [7.683, 10.012, 17.124], [1.563, 4.201, 24.826], [6.192, 9.074, 18.466], [9.58, 5.951, 23.062], [8.881, 9.32, 18.614], [5.02, 10.027, 14.718], [0.515, 5.757, 14.499], [1.093, 6.058, 19.735], [7.094, 9.444, 20.533], [4.181, 8.686, 16.741], [3.802, 6.26, 13.171], [5.263, 2.482, 20.043], [5.3, 5.413, 12.675], [1.42, 8.789, 18.977], [8.853, 1.012, 16.397], [7.68, 4.556, 12.746], [1.467, 3.728, 18.142], [0.875, 8.356, 12.168], [4.07, 7.687, 14.079], [5.373, 9.934, 12.517], [1.115, 2.824, 15.789], [6.956, 3.596, 15.711], [2.588, 2.079, 13.936], [7.618, 1.319, 20.017], [0.336, 8.108, 21.236], [6.165, 3.505, 18.12], [3.524, 3.658, 16.233], [8.18, 2.753, 14.016], [2.949, 10.305, 17.756], [2.664, 5.223, 13.991]]}, "structure_after_r2SCAN": {"cell_angstrom": [10.5, 10.5, 30.0], "elements": "O O Si O O Si O Si Si O O O Si O O O O O O O O O O Si O O O O O Si Si O Si Si O O O O Si O O O O Si Si O Si Si Si O O Si Si O Si O O O Si O O O Si O Si O O Si O O O Si O O Hf O O O Hf O Hf O O O O O O Hf O O Hf O O O O O Hf O Hf O Hf O Hf O Hf Hf O Hf Hf Hf O Hf O O Hf O O Hf O Hf O Hf O O O O O O O O Hf Hf O Hf O O O O Hf O Hf O O O O Th Mo O Th O Mo Th O O O O O O O O O O Th O O O O Th Th O", "tags": "10111001000001111011110001100110010111100010001010000010110100100001101012122121121112211211112112221122221222212121212211221221111211122221121211111111111111111111111111", "positions_angstrom": [[6.872, 6.716, 11.06], [4.267, 9.809, 8.73], [2.19, 2.76, 10.427], [10.41, 2.16, 13.254], [1.371, 5.459, 16.154], [1.011, 0.326, 6.683], [6.202, 9.382, 6.81], [6.708, -0.012, 11.873], [4.406, 6.244, 7.151], [1.91, 1.123, 5.581], [3.037, 5.492, 7.542], [6.726, 3.792, 5.122], [10.164, 8.204, 6.57], [1.095, 6.599, 9.998], [10.352, 0.181, 11.439], [2.135, 0.234, 12.764], [9.679, 4.642, 14.532], [7.624, 4.59, 7.54], [2.131, 9.559, 10.378], [0.886, 0.578, 17.325], [2.81, 3.12, 11.864], [2.933, 1.441, 9.806], [8.337, 10.475, 7.8], [10.288, 6.881, 9.112], [7.386, 8.302, 8.849], [2.155, 3.95, 9.326], [7.637, 9.263, 11.284], [5.408, 3.419, 7.404], [9.9, 5.67, 8.106], [1.264, 9.885, 11.718], [6.832, 5.884, 12.456], [10.489, 1.35, 7.388], [3.357, 1.663, 6.108], [1.23, 6.93, 11.562], [8.288, 2.269, 6.468], [8.621, 2.399, 11.523], [0.596, 2.498, 10.628], [10.471, 7.335, 14.761], [7.746, 7.927, 10.382], [9.252, 4.658, 5.618], [2.946, 2.609, 7.389], [0.332, 9.541, 5.957], [6.992, 6.997, 13.626], [2.288, 4.052, 7.717], [7.985, 3.82, 6.15], [8.599, 2.178, 9.104], [7.526, 2.38, 10.274], [4.647, 9.438, 7.189], [2.834, 10.437, 9.227], [0.233, 6.815, 5.935], [1.908, 10.267, 7.907], [6.268, 4.406, 8.393], [8.918, 1.454, 7.707], [4.84, 5.424, 5.786], [1.976, 4.001, 16.608], [10.433, 8.205, 8.184], [2.895, 6.798, 11.686], [6.611, 3.681, 9.828], [7.622, 9.087, 7.463], [9.214, 7.234, 10.281], [4.16, 0.255, 6.336], [5.475, 5.844, 8.36], [10.163, 1.78, 11.702], [4.175, 7.852, 6.942], [10.364, 5.351, 6.573], [8.543, 8.26, 6.411], [1.026, 4.237, 6.716], [7.041, 7.14, 15.237], [4.787, 1.998, 14.358], [4.233, 2.712, 5.192], [6.586, 1.134, 10.675], [5.255, 3.833, 5.807], [0.598, 5.831, 12.554], [6.886, 0.812, 24.638], [2.009, 9.288, 20.679], [6.889, 4.311, 24.648], [1.635, 0.809, 24.638], [7.095, 8.775, 15.507], [2.93, 9.552, 24.269], [4.247, 1.764, 17.99], [7.579, 4.959, 17.236], [9.656, 2.559, 22.879], [9.242, 3.892, 17.334], [5.477, 0.66, 21.052], [8.41, 4.356, 20.132], [9.328, 7.811, 24.69], [6.934, 6.058, 22.686], [5.238, 2.642, 16.385], [0.281, 3.966, 21.028], [6.931, 9.561, 22.681], [10.083, 7.888, 19.202], [0.093, 1.048, 21.144], [5.89, 7.692, 20.993], [3.038, 0.448, 15.376], [6.935, 2.568, 22.684], [8.438, 7.617, 20.446], [10.276, 4.682, 19.049], [1.683, 6.055, 22.686], [2.933, 2.555, 24.272], [6.887, 7.812, 24.64], [10.236, 2.07, 17.116], [10.227, 2.436, 19.169], [8.182, 9.558, 24.265], [4.403, 9.554, 22.879], [0.269, 0.809, 23.165], [8.183, 2.557, 24.269], [3.201, 7.813, 20.888], [8.183, 6.058, 24.271], [2.932, 6.053, 24.274], [0.268, 7.808, 23.165], [4.076, 7.805, 24.696], [7.088, 6.064, 20.555], [4.081, 4.304, 24.698], [3.105, 3.775, 20.431], [5.517, 7.806, 23.168], [6.63, 6.235, 18.58], [4.405, 6.056, 22.886], [1.591, 2.406, 20.465], [1.635, 7.805, 24.641], [0.272, 4.309, 23.169], [9.315, 6.251, 18.315], [2.859, 5.929, 20.349], [9.328, 0.806, 24.69], [9.654, 9.559, 22.873], [8.215, 6.34, 15.917], [4.076, 0.8, 24.692], [1.685, 2.565, 22.685], [6.087, 0.729, 16.318], [3.816, 6.3, 18.688], [2.631, 0.715, 20.041], [5.112, 7.408, 17.72], [5.522, 4.308, 23.172], [7.292, 0.7, 13.237], [8.962, 2.466, 20.768], [5.714, 4.52, 21.021], [4.408, 2.558, 22.885], [1.681, 9.556, 22.682], [9.331, 4.306, 24.692], [5.517, 0.806, 23.166], [5.718, 6.53, 16.005], [7.635, 10.06, 16.948], [1.638, 4.308, 24.647], [6.199, 9.153, 18.286], [9.656, 6.058, 22.882], [8.886, 9.4, 18.392], [4.992, 10.129, 14.551], [0.488, 5.768, 14.487], [1.073, 6.15, 19.566], [7.095, 9.548, 20.363], [4.122, 8.78, 16.634], [3.769, 6.292, 13.162], [5.209, 2.593, 19.907], [5.226, 5.397, 12.617], [1.425, 8.893, 18.792], [8.754, 1.135, 16.186], [7.615, 4.53, 12.671], [1.51, 3.722, 18.131], [0.845, 8.372, 12.159], [4.062, 7.749, 14.009], [5.283, 9.911, 12.345], [1.068, 2.907, 15.734], [6.902, 3.689, 15.596], [2.505, 2.145, 13.895], [7.66, 1.372, 19.858], [0.348, 8.227, 21.054], [6.15, 3.57, 18.007], [3.48, 3.71, 16.124], [8.138, 2.739, 13.988], [2.864, 10.398, 17.584], [2.595, 5.284, 13.992]]}, "run_times": ["melt and quench of 2 cells with the learned potential PET-MAD, 64 runs (170 atoms): 2,316 to 6,025 s each on 4 vCPUs (AMD EPYC, Intel Xeon).", "r²SCAN relaxation, 127 runs (170 atoms): 137 to 1,621 s each on 16 vCPUs (AMD EPYC, Intel Xeon).", "HSE06 single point, 4 runs (170 atoms): 528 to 2,302 s each on 16 vCPUs (AMD EPYC, Intel Xeon)."]}